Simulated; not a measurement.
{"material": "amorphous SiO₂/largely crystalline HfO₂ with an oxide layer of 50% Ga and 50% Y", "family": "dipole layers between amorphous silica and largely crystalline hafnia", "design": {"dopant": "Ga", "codopant": "Y", "share": 50}, "added_cations_1e14_per_cm2": {"Ga": 3.63, "Y": 3.63}, "method": "Learned potentials made this structure. NEP89 quenched the two films, and PET-MAD relaxed them, and then, with every mass set to 25 u, melted the middle of the stack at 5000 K, held it at 3200 K for 4.5 ps, cooled it to 1400 K in 9 ps and then to 100 K, and relaxed it. r²SCAN at 500 eV (PAW, Γ point, dipole correction) then relaxed it for up to 12 steps, towards 0.12 eV/Å. Atoms tagged 0 stayed where the potentials put them, and those tagged 2 moved as one body. The undoped stacks' and crystalline oxides' values were calculated beforehand in the DFT code, with the same PAW files. A threshold shift is the vacuum step of a blank, which is the same stack with a layer of HfO₂, less this stack's.", "check_against_measurements": "This method missed its check: for six elements, differences between mean shifts were 0.32 V off, where 0.25 was allowed and predicting no change gives 0.44. That supports a large change's direction, and not its size. The other quantities are unchecked. No measured shift was compared for Ga. Measured with Y alone, in other stacks: −0.14 V for 0.1 nm of its oxide, and −0.22 V for 0.7 nm (Zheng et al., IEEE Transactions on Electron Devices, 2022).", "limits": "There is no silicon channel, gate metal or fixed charge, and the layer was put at the interface by hand. The potentials have no explicit long-range electrostatics. PET-MAD's energies favour large dipoles more than r²SCAN's do, so it probably exaggerates differences between layers. The slab's free faces can set its gap. The melt's height is fixed by an assumed volume for each oxide, which the added thickness mostly repeats.", "note": "This is one small glass. Its step scatters from glass to glass by 0.6 to 1.2 V, depending on the layer, so only the mean of many is a prediction. A state's shares are as the DFT code divides it among the atoms, and another division would give other shares.", "zero_of_the_shifts": "The blank only adds HfO₂ to HfO₂, which should shift nothing, yet its vacuum step lies 0.26 ± 0.05 V from that of the stack with no layer, for an unknown cause. So the zero of these shifts is unsure by about that much, and those from the blank were mostly more negative than the measured ones. This layer's mean shift is negative from the blank and positive from the stack with no layer, so the calculation doesn't show which way it moves a threshold.", "threshold_shift_of_all_cells_V": {"mean": -0.249, "standard_error": 0.071, "cells": 126, "mean_from_the_stack_with_no_layer": 0.009}, "r2SCAN": {"vacuum_step_hafnia_less_silica_eV": -1.436, "slab_gap_eV": 4.187, "highest_filled_state_shares": {"Si": 0.01, "O": 0.95, "Hf": 0.01, "Y": 0.0, "Ga": 0.02}, "lowest_empty_state_shares": {"Si": 0.01, "O": 0.43, "Hf": 0.53, "Y": 0.01, "Ga": 0.02}, "threshold_shift_V": -0.869, "largest_force_left_eV_per_angstrom": 0.114, "dopants": {"Ga": {"effective_coordination_number": 4.34, "oxygen_bond_angstrom": 1.884, "share_of_its_oxygens_on_Si": 0.41, "share_of_its_oxygens_on_Hf": 0.65}, "Y": {"effective_coordination_number": 4.77, "oxygen_bond_angstrom": 2.246, "share_of_its_oxygens_on_Si": 0.68, "share_of_its_oxygens_on_Hf": 0.55}}, "Si_O_Si_bridges": 38, "oxygens_on_one_Si": 21, "O_O_bonds": 0}, "structure_from_the_learned_potentials": {"cell_angstrom": [10.5, 10.5, 29.0], "elements": "Si O Si Si Si O O Si O O Si O O O O O Si O Si O O O O Si O Si Si O O O O Si O O O Si Si Si O O O Si Si Si Si O Si O O O O O O Si O O Si O O O O O O O O O Si O O Si O O Hf Hf O O O O Hf O Hf O O O O O O O Hf O O O O Hf Hf O O O Hf Hf O O Hf Hf O O O Hf O O O O O O O Hf Hf O Hf O O O O O O O O Hf O Hf O Hf Hf O O Hf O Hf O Hf O Hf Hf O O Y Ga O Y O O O O Ga Y Ga Ga O O O O O Y O", "tags": "00010100000110000111010101100011010000111011011010101100001101001110101121222121112211121121222212212221221122112221221111221112121121122122111111111111111111111111", "positions_angstrom": [[4.517, 4.554, 6.199], [3.075, 4.313, 6.892], [4.161, 9.939, 6.216], [5.14, 6.883, 10.912], [8.043, 7.101, 6.282], [4.337, 0.484, 10.227], [4.951, 3.144, 5.543], [3.866, 0.668, 8.697], [1.1, 3.578, 8.559], [8.564, 9.489, 8.648], [5.426, 1.963, 6.56], [1.435, 1.239, 11.294], [0.932, 6.225, 15.223], [9.339, 2.092, 8.287], [1.422, 2.11, 6.452], [8.844, 5.83, 5.685], [1.598, 0.598, 7.033], [4.928, 8.429, 10.566], [3.972, 9.643, 11.104], [8.329, 2.598, 15.112], [9.036, 8.365, 6.344], [7.389, 4.981, 13.32], [6.899, 2.22, 7.125], [8.925, 8.998, 15.433], [2.257, 0.732, 8.511], [6.141, 6.069, 13.627], [8.886, 9.144, 10.232], [7.51, 6.721, 7.779], [4.508, 1.939, 7.914], [8.569, 0.456, 6.391], [0.121, 1.528, 15.817], [9.864, 2.39, 14.677], [5.689, 4.797, 7.306], [5.737, 2.745, 15.092], [2.621, 10.382, 5.997], [6.006, 6.187, 8.078], [9.541, 4.578, 6.401], [8.461, 1.982, 6.906], [2.07, 4.858, 13.055], [5.747, 6.044, 9.654], [10.353, 9.756, 10.569], [9.264, 9.726, 7.18], [1.674, 1.334, 16.239], [1.18, 10.134, 11.411], [1.624, 3.633, 7.006], [8.475, 5.242, 16.833], [7.655, 6.393, 16.144], [5.227, 0.574, 5.745], [6.765, 7.369, 17.148], [0.638, 4.596, 6.142], [4.733, 5.222, 13.52], [5.017, 7.252, 7.358], [0.273, 3.726, 14.413], [3.357, 5.909, 12.991], [9.304, 4.631, 8.034], [4.519, 5.859, 5.208], [5.155, 7.275, 5.731], [0.322, 10.137, 7.225], [6.337, 6.649, 12.007], [4.114, 9.834, 12.694], [6.736, 7.377, 5.347], [7.844, 9.973, 11.182], [4.384, 8.617, 5.31], [4.37, 9.854, 7.856], [10.398, 8.901, 16.135], [9.791, 3.775, 10.486], [0.676, 5.263, 13.956], [8.979, 3.137, 5.884], [3.727, 6.255, 11.432], [10.008, 3.449, 8.92], [9.822, 1.734, 13.19], [5.786, 7.666, 14.196], [3.686, 2.916, 22.272], [0.532, 9.157, 18.118], [8.929, 1.505, 21.786], [3.688, 1.544, 23.746], [1.938, 4.034, 21.97], [2.471, 10.305, 19.07], [0.187, 2.919, 22.267], [7.419, 0.447, 18.882], [7.338, 9.09, 18.307], [3.993, 5.372, 19.754], [5.434, 1.505, 21.786], [3.683, 6.804, 23.717], [6.527, 5.355, 19.194], [9.18, 8.262, 18.348], [10.448, 0.368, 19.004], [1.941, 9.291, 21.958], [5.273, 6.951, 19.394], [2.009, 7.796, 17.856], [7.186, 4.364, 23.79], [5.309, 8.894, 18.49], [3.682, 4.362, 23.792], [0.189, 8.174, 22.238], [5.434, 5.512, 23.356], [8.934, 4.031, 21.975], [1.892, 10.23, 16.553], [3.692, 9.6, 23.776], [8.939, 0.249, 23.364], [7.976, 0.484, 12.838], [5.434, 4.032, 21.98], [0.188, 4.364, 23.785], [7.189, 8.171, 22.242], [2.35, 5.909, 16.728], [0.185, 6.804, 23.71], [5.432, 6.759, 21.764], [3.576, 2.664, 20.093], [8.936, 1.545, 19.639], [5.443, 9.288, 21.961], [1.938, 6.764, 21.76], [7.228, 2.263, 12.407], [8.675, 2.578, 17.935], [7.183, 1.546, 23.747], [0.19, 9.602, 23.776], [0.188, 1.545, 23.737], [8.22, 4.414, 18.614], [3.69, 8.171, 22.24], [7.183, 6.804, 23.718], [5.248, 3.731, 19.602], [0.421, 7.904, 20.058], [7.26, 3.024, 20.12], [9.567, 5.423, 19.48], [8.93, 6.76, 21.76], [7.193, 9.601, 23.781], [4.17, 8.964, 15.672], [2.133, 2.16, 17.578], [1.657, 5.207, 18.357], [1.938, 5.512, 23.348], [7.917, 9.831, 16.459], [7.183, 2.918, 22.273], [0.171, 2.665, 20.147], [3.779, 9.815, 17.605], [8.936, 5.512, 23.351], [3.234, 4.439, 15.888], [7.244, 7.87, 20.038], [5.441, 0.25, 23.365], [1.942, 1.508, 21.784], [2.101, 6.601, 19.7], [8.938, 9.289, 21.959], [1.941, 0.25, 23.362], [6.514, 0.152, 14.193], [1.863, 1.654, 19.578], [4.152, 2.761, 16.2], [6.352, 5.743, 15.363], [2.74, 1.733, 15.116], [0.72, 2.979, 12.012], [5.187, 9.472, 14.075], [8.814, 7.562, 10.533], [7.034, 1.51, 16.652], [1.103, 9.69, 12.961], [8.474, 7.426, 15.222], [9.036, 9.722, 14.04], [4.226, 6.603, 17.367], [5.17, 7.323, 15.987], [8.533, 5.713, 11.419], [9.118, 7.116, 19.86], [6.969, 3.252, 13.854], [2.986, 7.158, 13.908], [10.155, 5.648, 12.8], [5.53, 3.186, 17.76], [3.603, 7.874, 20.138], [2.431, 9.302, 10.755], [1.723, 8.767, 14.641], [4.807, 0.835, 17.03]]}, "structure_after_r2SCAN": {"cell_angstrom": [10.5, 10.5, 29.0], "elements": "Si O Si Si Si O O Si O O Si O O O O O Si O Si O O O O Si O Si Si O O O O Si O O O Si Si Si O O O Si Si Si Si O Si O O O O O O Si O O Si O O O O O O O O O Si O O Si O O Hf Hf O O O O Hf O Hf O O O O O O O Hf O O O O Hf Hf O O O Hf Hf O O Hf Hf O O O Hf O O O O O O O Hf Hf O Hf O O O O O O O O Hf O Hf O Hf Hf O O Hf O Hf O Hf O Hf Hf O O Y Ga O Y O O O O Ga Y Ga Ga O O O O O Y O", "tags": "00010100000110000111010101100011010000111011011010101100001101001110101121222121112211121121222212212221221122112221221111221112121121122122111111111111111111111111", "positions_angstrom": [[4.517, 4.554, 6.199], [3.075, 4.313, 6.892], [4.161, 9.939, 6.216], [5.249, 6.955, 10.928], [8.043, 7.101, 6.282], [4.369, 0.516, 10.222], [4.951, 3.144, 5.543], [3.866, 0.668, 8.697], [1.1, 3.578, 8.559], [8.564, 9.489, 8.648], [5.426, 1.963, 6.56], [1.534, 1.054, 11.359], [0.98, 6.263, 15.083], [9.339, 2.092, 8.287], [1.422, 2.11, 6.452], [8.844, 5.83, 5.685], [1.598, 0.598, 7.033], [5.128, 8.505, 10.552], [4.065, 9.639, 11.065], [8.419, 2.587, 14.985], [9.036, 8.365, 6.344], [7.59, 4.961, 13.248], [6.899, 2.22, 7.125], [9.052, 9.028, 15.309], [2.257, 0.732, 8.511], [6.326, 6.035, 13.516], [8.954, 9.074, 10.19], [7.51, 6.721, 7.779], [4.508, 1.939, 7.914], [8.569, 0.456, 6.391], [0.229, 1.535, 15.674], [9.954, 2.402, 14.556], [5.689, 4.797, 7.306], [5.832, 2.724, 14.972], [2.621, 10.382, 5.997], [6.006, 6.187, 8.078], [9.541, 4.578, 6.401], [8.461, 1.982, 6.906], [2.219, 4.905, 13.02], [5.648, 6.051, 9.635], [10.453, 9.625, 10.508], [9.264, 9.726, 7.18], [1.779, 1.316, 16.09], [1.279, 9.942, 11.37], [1.624, 3.633, 7.006], [8.598, 5.322, 16.708], [7.746, 6.454, 16.02], [5.227, 0.574, 5.745], [6.823, 7.408, 16.993], [0.638, 4.596, 6.142], [4.968, 5.075, 13.372], [5.017, 7.252, 7.358], [0.359, 3.742, 14.267], [3.568, 5.849, 13.132], [9.304, 4.631, 8.034], [4.519, 5.859, 5.208], [5.155, 7.275, 5.731], [0.322, 10.137, 7.225], [6.514, 6.597, 11.902], [4.146, 9.781, 12.668], [6.736, 7.377, 5.347], [7.94, 9.896, 11.165], [4.384, 8.617, 5.31], [4.37, 9.854, 7.856], [10.516, 8.889, 16.017], [9.849, 3.704, 10.497], [0.766, 5.283, 13.827], [8.979, 3.137, 5.884], [3.846, 6.537, 11.665], [10.008, 3.449, 8.92], [9.915, 1.752, 13.066], [5.9, 7.642, 14.018], [3.79, 2.894, 22.12], [0.639, 9.148, 18.002], [9.033, 1.483, 21.635], [3.792, 1.522, 23.595], [2.042, 4.012, 21.818], [2.556, 10.3, 18.95], [0.291, 2.898, 22.116], [7.529, 0.443, 18.739], [7.44, 9.085, 18.17], [4.1, 5.362, 19.631], [5.538, 1.484, 21.634], [3.787, 6.782, 23.566], [6.627, 5.336, 19.018], [9.282, 8.247, 18.211], [10.547, 0.379, 18.834], [2.045, 9.269, 21.806], [5.388, 6.934, 19.235], [2.15, 7.828, 17.668], [7.29, 4.342, 23.639], [5.428, 8.904, 18.41], [3.786, 4.34, 23.641], [0.293, 8.152, 22.087], [5.538, 5.49, 23.204], [9.038, 4.009, 21.824], [2.004, 10.224, 16.426], [3.796, 9.578, 23.625], [9.043, 0.228, 23.212], [8.074, 0.501, 12.748], [5.538, 4.01, 21.828], [0.292, 4.342, 23.633], [7.293, 8.149, 22.091], [2.482, 5.901, 16.542], [0.289, 6.782, 23.558], [5.536, 6.737, 21.612], [3.674, 2.657, 19.944], [9.039, 1.551, 19.48], [5.547, 9.267, 21.809], [2.042, 6.742, 21.608], [7.298, 2.26, 12.276], [8.775, 2.582, 17.781], [7.287, 1.524, 23.596], [0.294, 9.58, 23.625], [0.292, 1.523, 23.586], [8.327, 4.42, 18.447], [3.794, 8.15, 22.088], [7.287, 6.782, 23.567], [5.354, 3.717, 19.469], [0.533, 7.89, 19.9], [7.37, 3.022, 19.972], [9.671, 5.401, 19.342], [9.034, 6.738, 21.609], [7.297, 9.579, 23.63], [4.302, 8.978, 15.575], [2.238, 2.142, 17.427], [1.781, 5.228, 18.187], [2.042, 5.49, 23.197], [8.048, 9.844, 16.343], [7.287, 2.896, 22.122], [0.271, 2.658, 20.004], [3.888, 9.772, 17.52], [9.04, 5.49, 23.199], [3.3, 4.371, 15.755], [7.361, 7.841, 19.893], [5.545, 0.228, 23.213], [2.046, 1.486, 21.633], [2.232, 6.586, 19.545], [9.042, 9.267, 21.807], [2.045, 0.228, 23.21], [6.622, 0.157, 14.103], [1.961, 1.653, 19.431], [4.248, 2.712, 16.074], [6.469, 5.745, 15.242], [2.837, 1.704, 14.953], [0.894, 2.875, 11.923], [5.313, 9.462, 13.994], [8.879, 7.487, 10.407], [7.125, 1.493, 16.539], [1.229, 9.332, 12.864], [8.552, 7.475, 15.069], [9.184, 9.803, 13.946], [4.342, 6.565, 17.251], [5.174, 7.249, 15.772], [8.669, 5.653, 11.32], [9.221, 7.095, 19.709], [7.053, 3.242, 13.732], [3.346, 6.873, 14.384], [10.313, 5.7, 12.638], [5.611, 3.15, 17.633], [3.711, 7.87, 19.98], [2.561, 9.216, 10.648], [1.886, 8.665, 14.647], [4.893, 0.802, 16.909]]}, "run_times": ["melt and quench of 2 cells with the learned potential PET-MAD, 64 runs (164 atoms): 1,965 to 5,488 s each on 4 vCPUs (AMD EPYC, Intel Xeon).", "r²SCAN relaxation, 127 runs (164 atoms): 103 to 983 s each on 16 vCPUs (AMD EPYC, Intel Xeon).", "HSE06 single point, 4 runs (164 atoms): 441 to 606 s each on 16 vCPUs (AMD EPYC)."]}